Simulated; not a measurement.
{"series": "A free film of a compound in the phase polar orthorhombic (Pca2₁) with (001) faces, 6 layers of cations thick, at its crystal's own lattice, with 1 × (HCl taken up) on each face of the cell", "what_changes": "the compound", "about": "These values are gathered from the members' own records, and the series may have further members that aren't given here. A pair of members is compared in the methods that have both. The methods disagree on it if two put it in opposite orders, each by more than any stated margin, and it's otherwise too close to tell if one is within that margin. Signs are counted likewise. A percentage is null where the mean size is within the margin. Agreement between methods doesn't show that they're right.", "quantities": [{"quantity": "the film's energy over the compound's usual crystal, against free HCl at 0 K, in meV per cation", "methods_and_checks": ["Single points, in VASP unless another code is named, on r²SCAN+rVV10 structures that the learned potential PET-MAD searched, at 0 K with static nuclei. One-shot HSE06 is HSE06's energy and levels on r²SCAN+rVV10's orbitals, without self-consistency. It hasn't been checked against measurements. A search with twice the effort, from another seed, found a lower form, by over 0.02 J/m², in 3 of 34 films with an ending or moved ions that keep their phase. The largest gain was 0.09 J/m², or 8% of their mean surface energy. The records give the forms so found, but a film with no such start may have missed as much."], "members": [{"member": "HfO2", "note": "It has left its phase, as it was cut, and its middle fits the monoclinic (P2₁/c) crystal.", "r²SCAN+rVV10": 190.2, "r²SCAN": 159.6, "PBEsol": 141.3, "LDA": 138.0, "one-shot HSE06": 145.8, "HSE06": 145.0}, {"member": "ZrO2", "note": "It has left its phase, as it was cut, and its middle fits the monoclinic (P2₁/c) crystal.", "r²SCAN+rVV10": 156.8, "r²SCAN": 129.2, "PBEsol": 116.6, "LDA": 114.0, "one-shot HSE06": 121.8, "HSE06": 121.7}, {"member": "Hf0.5Zr0.5O2", "note": "It has left its phase, as it was cut, and its middle fits the monoclinic (P2₁/c) crystal.", "r²SCAN+rVV10": 171.9, "r²SCAN": 142.4, "PBEsol": 128.9, "LDA": 128.0, "one-shot HSE06": 132.2, "HSE06": 131.9}], "agreement": {"margin": 3.0, "all methods": {"on_each_member's_sign": {"agree": 3, "disagree": 0}, "on_each_pair's_order": {"agree": 3, "disagree": 0}}, "r²SCAN against r²SCAN+rVV10": {"on_each_member's_sign": {"agree": 3, "disagree": 0}, "on_each_pair's_order": {"agree": 3, "disagree": 0}, "mean_difference": -29.2, "mean_absolute_difference_as_percent_of_the_mean_size": 16.9, "mean_absolute_difference_in_changes_between_members_as_percent_of_their_mean_size": 9.0}, "PBEsol against r²SCAN+rVV10": {"on_each_member's_sign": {"agree": 3, "disagree": 0}, "on_each_pair's_order": {"agree": 3, "disagree": 0}, "mean_difference": -44.0, "mean_absolute_difference_as_percent_of_the_mean_size": 25.5, "mean_absolute_difference_in_changes_between_members_as_percent_of_their_mean_size": 26.0}, "LDA against r²SCAN+rVV10": {"on_each_member's_sign": {"agree": 3, "disagree": 0}, "on_each_pair's_order": {"agree": 3, "disagree": 0}, "mean_difference": -46.3, "mean_absolute_difference_as_percent_of_the_mean_size": 26.8, "mean_absolute_difference_in_changes_between_members_as_percent_of_their_mean_size": 28.1}, "one-shot HSE06 against r²SCAN+rVV10": {"on_each_member's_sign": {"agree": 3, "disagree": 0}, "on_each_pair's_order": {"agree": 3, "disagree": 0}, "mean_difference": -39.7, "mean_absolute_difference_as_percent_of_the_mean_size": 23.0, "mean_absolute_difference_in_changes_between_members_as_percent_of_their_mean_size": 28.1}, "HSE06 against r²SCAN+rVV10": {"on_each_member's_sign": {"agree": 3, "disagree": 0}, "on_each_pair's_order": {"agree": 3, "disagree": 0}, "mean_difference": -40.1, "mean_absolute_difference_as_percent_of_the_mean_size": 23.2, "mean_absolute_difference_in_changes_between_members_as_percent_of_their_mean_size": 30.2}}}, {"quantity": "the film's gap, in eV", "methods_and_checks": ["Single points, in VASP unless another code is named, on r²SCAN+rVV10 structures that the learned potential PET-MAD searched, at 0 K with static nuclei. One-shot HSE06 is HSE06's energy and levels on r²SCAN+rVV10's orbitals, without self-consistency. The crystals' ionisation energies in HSE06, one-shot or self-consistent, against 9 from photoemission on oxides and GaN: 7% off on average (our mark is 10%), and 3 are too large in size; the changes between them are 71% off (mark 50%), and 24 of 27 go the right way. This missed our marks. A search with twice the effort, from another seed, found a lower form, by over 0.02 J/m², in 3 of 34 films with an ending or moved ions that keep their phase. The largest gain was 0.09 J/m², or 8% of their mean surface energy. The records give the forms so found, but a film with no such start may have missed as much. With hydrogen on the faces, the levels depend on which of several nearly tied arrangements is lowest. In 33 of our first 94 watered films with several forms, those within 0.1 eV of each other differed by over 0.5 eV in the vacuum's step, and by up to 1.9 eV, or 30% of an ionisation energy. One-shot gaps are wider than self-consistent ones by 10% in TiO2, 32% in CeO2, and within 5% of them in our other compounds that had both."], "members": [{"member": "HfO2", "note": "It has left its phase, as it was cut, and its middle fits the monoclinic (P2₁/c) crystal.", "r²SCAN+rVV10": 4.22, "one-shot HSE06": 5.38, "HSE06": 5.24}, {"member": "ZrO2", "note": "It has left its phase, as it was cut, and its middle fits the monoclinic (P2₁/c) crystal.", "r²SCAN+rVV10": 3.8, "one-shot HSE06": 4.94, "HSE06": 4.81}, {"member": "Hf0.5Zr0.5O2", "note": "It has left its phase, as it was cut, and its middle fits the monoclinic (P2₁/c) crystal.", "r²SCAN+rVV10": 3.95, "one-shot HSE06": 5.09, "HSE06": 4.97}], "agreement": {"margin": 0.05, "all methods": {"on_each_member's_sign": {"agree": 3, "disagree": 0}, "on_each_pair's_order": {"agree": 3, "disagree": 0}}, "one-shot HSE06 against r²SCAN+rVV10": {"on_each_member's_sign": {"agree": 3, "disagree": 0}, "on_each_pair's_order": {"agree": 3, "disagree": 0}, "mean_difference": 1.15, "mean_absolute_difference_as_percent_of_the_mean_size": 28.7, "mean_absolute_difference_in_changes_between_members_as_percent_of_their_mean_size": 4.8}, "HSE06 against r²SCAN+rVV10": {"on_each_member's_sign": {"agree": 3, "disagree": 0}, "on_each_pair's_order": {"agree": 3, "disagree": 0}, "mean_difference": 1.02, "mean_absolute_difference_as_percent_of_the_mean_size": 25.5, "mean_absolute_difference_in_changes_between_members_as_percent_of_their_mean_size": 2.4}}}, {"quantity": "the vacuum's level beside the polarisation's negative face, over that beside its positive one, in eV", "methods_and_checks": ["Single points, in VASP unless another code is named, on r²SCAN+rVV10 structures that the learned potential PET-MAD searched, at 0 K with static nuclei. One-shot HSE06 is HSE06's energy and levels on r²SCAN+rVV10's orbitals, without self-consistency. It hasn't been checked against measurements. A search with twice the effort, from another seed, found a lower form, by over 0.02 J/m², in 3 of 34 films with an ending or moved ions that keep their phase. The largest gain was 0.09 J/m², or 8% of their mean surface energy. The records give the forms so found, but a film with no such start may have missed as much. With hydrogen on the faces, the levels depend on which of several nearly tied arrangements is lowest. In 33 of our first 94 watered films with several forms, those within 0.1 eV of each other differed by over 0.5 eV in the vacuum's step, and by up to 1.9 eV, or 30% of an ionisation energy."], "members": [{"member": "HfO2", "note": "It has left its phase, as it was cut, and its middle fits the monoclinic (P2₁/c) crystal.", "r²SCAN+rVV10": -0.57, "r²SCAN": -0.57, "PBEsol": -0.55, "LDA": -0.57}, {"member": "ZrO2", "note": "It has left its phase, as it was cut, and its middle fits the monoclinic (P2₁/c) crystal.", "r²SCAN+rVV10": -0.85, "r²SCAN": -0.85, "PBEsol": -0.81, "LDA": -0.83}, {"member": "Hf0.5Zr0.5O2", "note": "It has left its phase, as it was cut, and its middle fits the monoclinic (P2₁/c) crystal.", "r²SCAN+rVV10": -0.41, "r²SCAN": -0.41, "PBEsol": -0.4, "LDA": -0.42}], "agreement": {"margin": 0.05, "all methods": {"on_each_member's_sign": {"agree": 3, "disagree": 0}, "on_each_pair's_order": {"agree": 3, "disagree": 0}}, "r²SCAN against r²SCAN+rVV10": {"on_each_member's_sign": {"agree": 3, "disagree": 0}, "on_each_pair's_order": {"agree": 3, "disagree": 0}, "mean_difference": 0.0, "mean_absolute_difference_as_percent_of_the_mean_size": 0.0, "mean_absolute_difference_in_changes_between_members_as_percent_of_their_mean_size": 0.0}, "PBEsol against r²SCAN+rVV10": {"on_each_member's_sign": {"agree": 3, "disagree": 0}, "on_each_pair's_order": {"agree": 3, "disagree": 0}, "mean_difference": 0.0233, "mean_absolute_difference_as_percent_of_the_mean_size": 3.8, "mean_absolute_difference_in_changes_between_members_as_percent_of_their_mean_size": 6.8}, "LDA against r²SCAN+rVV10": {"on_each_member's_sign": {"agree": 3, "disagree": 0}, "on_each_pair's_order": {"agree": 3, "disagree": 0}, "mean_difference": 0.00333, "mean_absolute_difference_as_percent_of_the_mean_size": 1.6, "mean_absolute_difference_in_changes_between_members_as_percent_of_their_mean_size": 6.8}}}]}